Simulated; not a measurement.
{"formula": "LiI", "space_group": "Fm-3m", "property": "relaxed structure and ground state", "method": {"name": "rVV10", "program": "VASP 6.6.1", "in_general": "The crystal is relaxed with density functional theory in VASP, a plane-wave PAW code, using rVV10, a nonlocal van der Waals functional, with spin. DFT starts from a learned potential's guess (PET-MAD or PET-OMat) where that lies near the starting structure, and from the starting structure too where the guess goes far. A few collinear magnetic orders are tried wherever a moment survives, and the relaxation keeps the starting symmetry unless such an order lowers it. All this is at 0 K, for perfectly ordered crystals, without zero-point energy, spin–orbit coupling or a Hubbard U. VASP gives the energies, forces and stresses, and our own optimiser moves the atoms and the cell, with the stress corrected for the finite cutoff.", "caveats": ["Spin–orbit coupling, which is left out, may narrow this gap. In our tests on 207 iodides, pooled over methods from PBE and r²SCAN to hybrids and G₀W₀, it took 0.2 eV off the gap in the median, and up to 0.5."]}, "values": {"volume_Å3_per_atom": 27.08, "density_g_per_cm3": 4.1, "formation_energy_eV_per_atom": -1.237, "band_gap_eV": 4.13, "least_direct_gap_eV": 4.14, "magnetic_order": "none"}, "structure": {"cell": {"a": 6.006}, "sites": [["Li", "4a", 0, 0, 0], ["I", "4b", 0.5, 0.5, 0.5]], "relaxed_in": "rVV10", "starting_structure": "a measured one from the Crystallography Open Database", "before_relaxation": {"space_group": "Fm-3m", "cell": {"a": 6}, "sites": [["Li", "4a", 0, 0, 0], ["I", "4b", 0.5, 0.5, 0.5]]}}, "measured": ["Measured at an unlisted temperature: a = 6.000 Å (Wyckoff, Crystal Structures, volume 1, 1963; COD 9008669). The relaxed volume is 0.3% larger."], "notes_on_the_results": {"notes": ["Relaxed LiI: space group Fm-3m, 2 atoms in the primitive cell, 27.08 Å³ per atom, 4.10 g/cm³", "Neighbours: Li has 6 I at 3.00 Å [LiI₆ octahedron]. I has 6 Li at 3.00 Å.", "Formation energy: −1.237 eV per atom, from bcc Li (space group Im-3m) and solid I₂ (space group Cmce).", "Magnetism: no moments survive from a start with parallel spins.", "Band gap (rVV10): 4.13 eV, indirect, from a point near k = (0.17, 0.17, 0) to Γ. At their nearest, the two edges' k-points lie 0.25 Å⁻¹ apart. The least direct gap is 4.14 eV, at Γ. Spin–orbit coupling, which is left out, may narrow this gap. In our tests on 207 iodides, pooled over methods from PBE and r²SCAN to hybrids and G₀W₀, it took 0.2 eV off the gap in the median, and up to 0.5. Here k is in the reciprocal axes of the conventional cell."]}, "run_times": {"this_calculation": ["VASP, rVV10 single point, 2 runs (2 atoms): 8 s (5×5×5 k-mesh, spin-polarised, light settings) and 14 s (7×7×7 k-mesh) on 16 vCPUs (AMD EPYC).", "The learned potential PET-OMat, finite-difference Hessian to precondition DFT's relaxation (2 atoms): 8 s on 4 vCPUs (Intel Xeon).", "VASP, rVV10 relaxation (2 atoms, 5×5×5 k-mesh, 3 steps): 45 s on 16 vCPUs (AMD EPYC).", "VASP, rVV10 single point with band energies (2 atoms, 6×6×6 k-mesh, bands at 56 k-points): 15 s on 16 vCPUs (AMD EPYC).", "Together these used 22 vCPU-minutes."]}}